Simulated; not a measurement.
{"formula": "LaYRu2Zn", "space_group": "Imm2", "property": "Mössbauer parameters", "of": {"nucleus": "99Ru"}, "method": {"name": "r²SCAN", "program": "dft", "known_error": "In our tests its isomer shifts missed 11 measured ones by 0.06 mm/s on average, of a range of 1.9."}, "notes": ["The parameters are for atoms at rest. Velocities are for the γ ray of 89.4 keV. The coupling is eQVzz, for the excited level's tabulated quadrupole moment Q of +231 mb (Stone, IAEA, INDC(NDS)-0833, 2021).", "The isomer shift is against Ru metal, from the density at the nucleus by a straight line that is fitted to the measured shifts of 11 sites. Four of those are complex ions, which we calculated in salts of our own choice. We haven't compared this nucleus's calculated couplings with measured ones."], "structure": {"cell": {"a": 4.326, "b": 5.707, "c": 8.359}, "sites": [["La", "2a", 0, 0, 0], ["Y", "2a", 0, 0, 0.4199], ["Ru", "4d", 0, 0.2704, 0.72], ["Zn", "2b", 0, 0.5, 0.2065]], "relaxed_in": "r²SCAN", "starting_structure": "a calculated one from the Open Quantum Materials Database"}, "values": {"sites": {"Ru": {"isomer_shift_mm_per_s": 0.03, "quadrupole_coupling_mm_per_s": -0.73, "Vzz_1e21_V_per_m2": -9.41, "asymmetry": 0.46, "Vzz_axis": "at 17° to its shortest bond (to Ru)"}}}, "ground_state": {"method": "r²SCAN", "program": "dft", "energy_above_hull_meV_per_atom": 66, "magnetic_order": "none"}, "notes_on_the_results": {"notes": ["By Löwdin's projections, Ru's d orbitals hold 7.60 electrons, and dxy + dx²−y² − (dxz + dyz)/2 − dz² is +0.15, with z along the axis of Vzz. These counts move charge from anions to cations, so they compare only between sites with like neighbours, and to about 0.03 electron. A positive imbalance makes Vzz more positive, but uneven p orbitals, which aren't counted, often outweigh it."]}, "run_times": {"this_property": ["r²SCAN single point with electric field gradients (5 atoms, 4,000 k-points): 25 s on 16 vCPUs (AMD EPYC).", "r²SCAN single point with electric field gradients (5 atoms, 1,944 k-points): 49 s on 4 vCPUs (AMD EPYC).", "r²SCAN single point (5 atoms, 864 k-points): 36 s on 4 vCPUs (AMD EPYC).", "Together these used 12 vCPU-minutes."]}}